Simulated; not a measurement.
{"formula": "Co2Pt2GeSi", "space_group": "P4mm", "property": "electric field gradients and quadrupole couplings", "method": {"name": "r²SCAN", "program": "dft", "known_error": "These runs use the DFT code's usual PAW data, as the ground state did."}, "notes": ["The gradients are for atoms at rest. Vzz is the tensor's principal value of largest size. A coupling is the size of eQVzz/h, for the isotope's tabulated quadrupole moment Q (Stone, IAEA, INDC(NDS)-0833, 2021). A site's number counts its element's sites in the structure's order.", "Spin–orbit coupling is left out, which can move the gradients at and beside Pt. In our tests it moved some heavy elements' by next to nothing, and Bi's in Bi₂Se₃ by over half.", "The gradients are those of the magnetic state, whose order, uneven filling of the orbitals or slight distortion can give a site a gradient or an asymmetry that the structure's symmetry forbids. Where it makes a site's atoms differ, the largest is given. An NQR line leaves out the hyperfine field of that order, which would split it.", "The remaining notes are on the crystal's structure and ground state.", "r²SCAN puts the magnetic metals Cr, Fe and Co too low in energy beside many of their compounds, so one that has been made can seem unstable, most of all where that element is among its competing phases.", "r²SCAN can give a metal moments that are too large, or that the real one lacks, and can choose the wrong order."], "caution": "Some of these results are doubtful; see the notes after them.", "values": {"sites": {"Co": {"Vzz_1e21_V_per_m2": -3.11, "asymmetry": 0.74, "isotope": "59Co", "quadrupole_coupling_size_MHz": 31.6, "highest_NQR_line_MHz": 6.37}, "Pt1": {"Vzz_1e21_V_per_m2": -13.4, "asymmetry": 0.0, "Vzz_axis": "along c (towards a neighbouring Ge)"}, "Pt2": {"Vzz_1e21_V_per_m2": -13.7, "asymmetry": 0.0, "Vzz_axis": "along c (towards a neighbouring Si)"}, "Ge": {"Vzz_1e21_V_per_m2": -3.42, "asymmetry": 0.0, "isotope": "73Ge", "quadrupole_coupling_size_MHz": 16.2, "highest_NQR_line_MHz": 2.7}, "Si": {"Vzz_1e21_V_per_m2": -2.46, "asymmetry": 0.0}}}, "structure": {"cell": {"a": 3.592, "c": 6.123}, "sites": [["Co", "2c", 0.5, 0, 0], ["Pt", "1a", 0, 0, 0.3408], ["Pt", "1b", 0.5, 0.5, 0.6141], ["Ge", "1a", 0, 0, 0.744], ["Si", "1b", 0.5, 0.5, 0.2305]], "relaxed_in": "r²SCAN", "starting_structure": "a calculated one from the Open Quantum Materials Database"}, "ground_state": {"method": "r²SCAN", "program": "dft", "energy_above_hull_meV_per_atom": 119, "magnetic_order": "ferromagnetic", "kind_of_order_is_decided_in_this_method": false}, "notes_on_the_results": {"notes": ["By Löwdin's projections in the DFT code, Pt1's d orbitals hold 9.02 electrons, and dxy + dx²−y² − (dxz + dyz)/2 − dz² is +0.07, with z along the axis of Vzz; Pt2's d orbitals hold 9.04 electrons, and dxy + dx²−y² − (dxz + dyz)/2 − dz² is +0.07, with z along the axis of Vzz. These counts move charge from anions to cations, so they compare only between sites with like neighbours, and to about 0.03 electron. A positive imbalance makes Vzz more positive, but uneven p orbitals, which aren't counted, often outweigh it.", "The gradient at Pt1 and Pt2 is what is left of large parts that cancel.", "At Co, Ge and Si, a coarser mesh of k-points may change the gradient by up to a quarter, or by 0.04 × 10²¹ V/m² where it is small.", "We haven't compared a gradient at Pt1 and Pt2 with measurement, so the known error doesn't cover it.", "The remaining notes are on the crystal's structure and ground state.", "The magnetic order is undecided, since the lowest states are too close to rank with confidence."]}, "run_times": {"this_property": ["r²SCAN single point with electric field gradients (6 atoms, 5,054 k-points, spin-polarised): 9.6 min on 4 vCPUs (Intel Xeon).", "r²SCAN single point with electric field gradients on a coarser k-mesh as a check (6 atoms, 2,268 k-points, spin-polarised): 3.3 min on 4 vCPUs (Intel Xeon).", "r²SCAN single point (6 atoms, 1,152 k-points, spin-polarised): 2.0 min on 4 vCPUs (AMD EPYC).", "Together these used 60 vCPU-minutes."]}}